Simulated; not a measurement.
{"formula": "SrSn2Te3", "space_group": "Pmc2_1", "property": "effective masses", "method": {"name": "r²SCAN+rVV10 without spin–orbit coupling or phonons, as the bare bands' conductivity masses, averaged over each edge's carriers at 300 K", "program": "The DFT code and BoltzTraP2 26.3.1", "known_error": "In our tests against HSE06 with spin–orbit coupling, r²SCAN's mean masses were 8% off for the electrons of 12 semiconductors and 13% off for the holes of nine, which were mostly too light."}, "notes": ["A carrier's mass is the harmonic mean over directions.", "The distance to the next band is the least at one k-point, among the states within 0.1 eV of the edge.", "Spin–orbit coupling on its heavy atoms can change the masses markedly.", "Coordinates of k are in the reciprocal axes of the conventional cell.", "The remaining notes are on the crystal's structure and ground state.", "Without spin–orbit coupling, a narrow gap in r²SCAN+rVV10 of a compound of Sb, Te, Hg or Tl can be too wide as well as too narrow."], "values": {"electron_mass_mₑ": 0.27, "electron_masses_by_direction_mₑ": {"along c": 0.21, "along a": 0.26, "along b": 0.39}, "electron_density_of_states_mass_mₑ": 0.36, "effective_density_of_conduction_states_at_300_K_per_cm3": 5.3e+18, "conduction_bottom_at": "zone-boundary point k = (0.5, 0, 0)", "distance_to_the_next_conduction_band_eV": 0.31, "hole_mass_mₑ": 0.54, "hole_masses_by_direction_mₑ": {"along c": 0.32, "along b": 0.57, "along a": 1.4}, "hole_density_of_states_mass_mₑ": 1.3, "effective_density_of_valence_states_at_300_K_per_cm3": 3.9e+19, "valence_top_at": "zone-boundary point k = (0.5, 0, 0)", "distance_to_the_next_valence_band_eV": 0.08}, "structure": {"cell": {"a": 4.321, "b": 11.786, "c": 7.905}, "sites": [["Sr", "2a", 0, 0.1264, 0], ["Sn", "2a", 0, 0.1799, 0.4544], ["Sn", "2b", 0.5, 0.4918, 0.4885], ["Te", "2a", 0, 0.3723, 0.6864], ["Te", "2b", 0.5, 0.0628, 0.6878], ["Te", "2b", 0.5, 0.2944, 0.2055]], "relaxed_in": "r²SCAN+rVV10", "starting_structure": "a calculated one from the Alexandria database"}, "ground_state": {"method": "r²SCAN+rVV10", "program": "dft", "energy_above_hull_meV_per_atom": 83, "magnetic_order": "none"}, "notes_on_the_results": {"notes": ["The remaining notes are on the crystal's structure and ground state.", "Another structure of this formula, one from Alexandria in space group Immm, lies 42 meV per atom below the crystal."]}, "run_times": {"this_property": ["r²SCAN+rVV10 single point with band energies, 6 runs (12 atoms, 60 k-points): from 12 s (bands at 36 k-points) to 76 s (bands at 320 k-points) on 16 vCPUs, summing to 4.4 min.", "BoltzTraP2, band interpolation and Boltzmann transport (12 atoms, 4 bands, 712 irreducible k-points): 13 s on 4 vCPUs (Intel Xeon).", "Together these used 72 vCPU-minutes."]}}